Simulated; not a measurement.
{"formula": "Dy3CuGeS7", "space_group": "P6_3", "property": "lattice thermal conductivity", "of": {"temperature_K": 600}, "method": {"name": "the phonons' Boltzmann equation with three-phonon, four-phonon and isotope scattering, and wave-like tunnelling between branches, on forces from r²SCAN", "program": "Our DFT code, phono3py 4.13 and FourPhonon 1.3, with our own scripts for the force constants", "known_error": "In our test of r²SCAN near 300 K on 7 crystals with such strongly damped phonons, it was typically a factor of 1.4 from the measured value, and mostly too low."}, "notes": ["The crystal is taken as perfectly ordered, and any mixing of its elements on one kind of site, as in a solid solution, would usually lower the conductivity, and greatly if their masses differ widely.", "The conductivity is a mean over directions, for the perfect lattice as it is at 0 K, whether or not that survives to this temperature.", "The force constants were fitted to the forces in 58 randomly displaced supercells, with Born charges found by perturbation theory in our DFT code with r²SCAN.", "The strongest bonds set the cubic forces' share, which says little of a loosely held atom.", "The carriers' medians are weighted by the heat that each mode carries, and that of the free path needn't be the product of the other two. These medians follow whichever modes still carry the heat, so more scattering can raise them.", "Branches are counted from the lowest at each wavevector.", "The phonons' mesh has 225 wavevectors, and a listed mode's share of the heat is that of all its equivalent wavevectors together. The modes nearest Γ also stand for the longer waves that the mesh misses, so their shares, and those of the lowest frequencies, depend on the mesh. The four-phonon rates are sampled at random, so the lifetime and share of a mode that is scattered mostly that way can be far off.", "Tunnelling between branches is in the conductivity, and is left out of the shares of the heat and of the medians.", "The 4f levels of Dy, which scatter phonons and hold heat in a real crystal, are left out.", "An element's sites are numbered in the order in which the structure lists them.", "Wavevectors q are in the reciprocal axes of the conventional cell.", "Our tests of these vibrations against measurement had no crystal with a partly filled 4f shell in the core.", "The remaining notes are on the crystal's structure and ground state.", "Dy is calculated as trivalent, with its 4f electrons held in the core, so their moment and levels are left out. Its PAW file is pslibrary's, regenerated with an added f projector that was set by agreement with VASP.", "r²SCAN puts Cu's and Ag's filled d levels too high, so such a compound's gap is typically 0.6 to 1.1 eV too narrow, and can close."], "caution": "Some of these results are doubtful; see the notes after them.", "structure": {"cell": {"a": 9.822, "c": 5.837}, "sites": [["Dy", "6c", 0.1357, 0.3582, 0], ["Cu", "2a", 0, 0, 0.0665], ["Ge", "2b", "1/3", "2/3", 0.4181], ["S", "2b", "1/3", "2/3", 0.7933], ["S", "6c", 0.1013, 0.2586, 0.5451], ["S", "6c", 0.0982, 0.577, 0.2587]], "relaxed_in": "r²SCAN", "starting_structure": "a calculated one from the Materials Project"}, "values": {"conductivity_W_per_m_K": 1.0, "conductivity_by_axis_W_per_m_K": {"a": 1.0, "b": 1.0, "c": 1.1}, "isotopically_pure_conductivity_W_per_m_K": 1.1, "conductivity_in_100_nm_grains_W_per_m_K": 0.87, "conductivity_by_axis_within_one_100_nm_grain_W_per_m_K": {"a": 0.84, "b": 0.84, "c": 0.93}, "frequency_below_which_heat_is_carried_in_100_nm_grains_cm-1": {"50%": 39, "90%": 95}, "percent_of_heat_by_the_lowest_three_branches_in_100_nm_grains": 71, "lattice_thermal_diffusivity_mm2_per_s": 0.53, "isochoric_heat_capacity_MJ_per_m3_K": 1.99, "heat_carriers": {"median_free_path_nm": 20, "median_speed_km_per_s": 2.4, "median_lifetime_ps": 6.7, "percent_of_heat_capacity_that_carries_half_the_heat": 0.38}, "frequency_below_which_heat_is_carried_cm-1": {"50%": 36, "90%": 74}, "percent_of_heat_by_frequency_cm-1": {"0 to 20": 4, "20 to 40": 54, "40 to 60": 22, "60 to 80": 10, "80 to 100": 2, "100 to 120": 2, "over 120": 4}, "percent_of_heat_by_branch": {"1": 23, "2": 26, "3": 28, "4": 4, "5": 3, "6": 3, "7 to 72": 14}, "modes_that_carry_the_most_heat": [{"branch": 3, "at": "q = (1/5, 0, 0)", "equivalent_wavevectors": 6, "frequency_cm-1": 36, "speed_km_per_s": 4.2, "lifetime_ps": 13, "percent_of_heat": 12.2}, {"branch": 3, "at": "q = (1/5, 0, 1/9)", "equivalent_wavevectors": 12, "frequency_cm-1": 45, "speed_km_per_s": 4.0, "lifetime_ps": 6.7, "percent_of_heat": 9.5}, {"branch": 2, "at": "q = (1/5, 0, 1/9)", "equivalent_wavevectors": 12, "frequency_cm-1": 27, "speed_km_per_s": 2.5, "lifetime_ps": 12, "percent_of_heat": 6.3}, {"branch": 2, "at": "q = (1/5, 0, 0)", "equivalent_wavevectors": 6, "frequency_cm-1": 22, "speed_km_per_s": 2.6, "lifetime_ps": 17, "percent_of_heat": 6.0}, {"branch": 1, "at": "q = (1/5, 0, 0)", "equivalent_wavevectors": 6, "frequency_cm-1": 21, "speed_km_per_s": 2.6, "lifetime_ps": 14, "percent_of_heat": 5.2}, {"branch": 3, "at": "q = (0, 0, 1/9)", "equivalent_wavevectors": 2, "frequency_cm-1": 24, "speed_km_per_s": 3.7, "lifetime_ps": 24, "percent_of_heat": 4.9}, {"branch": 1, "at": "q = (1/5, 0, 1/9)", "equivalent_wavevectors": 12, "frequency_cm-1": 20, "speed_km_per_s": 1.9, "lifetime_ps": 11, "percent_of_heat": 3.8}, {"branch": 2, "at": "q = (0, 0, 1/9)", "equivalent_wavevectors": 2, "frequency_cm-1": 17, "speed_km_per_s": 2.6, "lifetime_ps": 22, "percent_of_heat": 2.3}], "heat_capacity_weighted_anharmonic_linewidth_percent_of_frequency": 5.1, "that_linewidth_without_four_phonon_scattering_percent": 3.1, "cubic_forces_at_classical_thermal_displacements_percent_of_harmonic": 24, "four_phonon_percent_of_heat_carrying_phonons_scattering": 15, "tunnelling_percent_of_conductivity": 23}, "ground_state": {"method": "r²SCAN", "program": "our DFT code", "energy_above_hull_meV_per_atom": 0, "magnetic_order_without_4f_moments": "none"}, "notes_on_the_results": {"notes": ["The conductivity would be 16% higher without four-phonon scattering, and unchanged in the relaxation-time approximation.", "Our own correction for the longest sound waves, which phono3py's mesh samples poorly, gives 16% of the conductivity.", "The grains' walls are taken to scatter every phonon. The conductivity in grains includes 0.25 W/(m K) of tunnelling, which was calculated again with the walls' scattering added to the modes' widths. The values by axis within one grain include tunnelling.", "Tunnelling isn't calculated again for the mean values without four-phonon scattering and with one isotope of each element, but is held at 0.25 W/(m K).", "By the fitted force constants, the lowest optical mode at Γ is 47 cm⁻¹, moving the atoms mostly perpendicular to c, with 83% of its kinetic energy on Dy and 13% on S; and the lowest mode of the waves that double the cell, at M, is 44 cm⁻¹, moving the atoms mostly perpendicular to c, with 70% of its kinetic energy on Dy and 19% on S (11% on S2). A mode can be low because its atoms are heavy, so these shares needn't show which atom is held most loosely.", "At 600 K its phonons are strongly damped. Heat then also shifts their frequencies, which is left out, and can change the value by a third or more.", "A separate calculation of its harmonic spectrum, by frozen waves, found no imaginary mode at its own wavevectors."]}, "run_times": {"this_property": ["Drawing of randomly displaced supercells: 2 s on 4 vCPUs (AMD EPYC).", "Our DFT code, r²SCAN single point, 62 runs: from 14 s (72 atoms, 2×2×2 k-mesh) to 1.9 min (120 atoms, 9 k-points) on 16 vCPUs (AMD EPYC), summing to 36 min.", "Our DFT code, r²SCAN DFPT permittivity and Born charges with their ground state (24 atoms, 45 k-points, 288-point k-mesh for the field's response in a reduced basis): 14 min on 16 vCPUs (AMD EPYC).", "phono3py and FourPhonon, phonon Boltzmann transport with three-phonon scattering and randomly sampled four-phonon processes, after a fit of force constants to given forces (24 atoms, 225 three-phonon q-points): 4.1 min on 16 vCPUs (AMD EPYC).", "Together these used 14 vCPU-hours."]}}